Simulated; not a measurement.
{"formula": "SrCuIn6", "space_group": "P4/mmm", "property": "orbital make-up of the electronic states", "method": {"name": "r²SCAN, with Löwdin's projections of the states", "program": "our DFT code", "known_error": "In our tests on 61 crystals, our DFT code and VASP agreed within 0.05 eV on a centre and 1 point on a share nine times in ten, but another choice of orbitals often changes a share by 10 to 60% of itself, and typically moves a centre by 0.1 eV, or by 0.3 for an early metal's d and 0.7 for a metal's p."}, "notes": ["Our DFT code projects the states on free atoms' orbitals, made orthogonal by Löwdin's method, and our own script averages over energy, so counts and shares are approximate.", "A shell's centre is the mean energy of the middle 80% of its filled states, over all its element's atoms, and its marks are the means around their 10% and 90% points. Its count includes its share of the bonds, so a formally empty shell has one too.", "Energies are from the Fermi level, and states are counted down to −12 eV, or −17 for In 5s and In 5p. A shell may have gaps between its marks, so its centre is a mean and needn't be a level. Weight in a distant band can pull a mark far out, and the centre too.", "Densities of states are of both spins, and are converged to about 5%, except beside narrow peaks and in dips. Those at the Fermi level are averaged over about 0.1 eV, so beside a steep edge they take in its tail.", "The rest of the states lies in shells that aren't named, such as most elements' outer s, or in no orbital, as between the atoms. Most metals' empty p shells aren't projected on, so their neighbours' counts and shares take in part of that weight.", "The empty d shell of Sr is projected on for the shares, and not for the counts.", "The d shell of Sr is wide enough to take in part of the neighbours' states, so its weight at the Fermi level can be too high.", "These states are calculated without spin–orbit coupling, which would split In 5p."], "values": {"filled_shells": {"Cu 3d": {"electrons_per_atom": 9.7, "centre_eV": -3.34, "lower_mark_eV": -3.9, "upper_mark_eV": -2.6}, "In 5s": {"electrons_per_atom": 1.1, "centre_eV": -5.95, "lower_mark_eV": -8.9, "upper_mark_eV": -1.9}, "In 5p": {"electrons_per_atom": 2.2, "centre_eV": -3.23, "lower_mark_eV": -7.4, "upper_mark_eV": -0.8}}, "states_at_the_fermi_level_per_eV_per_atom": 0.24, "mean_states_per_eV_per_atom_in_ranges_from_the_fermi_level": {"−1.5 to 0 eV": 0.35, "−0.3 to 0 eV": 0.29, "0 to 0.3 eV": 0.25, "0 to 1.5 eV": 0.39}, "shares_at_the_fermi_level_percent": {"In 5p": 62, "In 5s": 18, "Sr 4d": 12, "Cu 3d": 2, "the rest": 6}, "states_at_the_fermi_level_per_eV_per_atom_of_its_element": {"Sr 4d": 0.23, "Cu 3d": 0.045, "In 5s": 0.057, "In 5p": 0.2}}, "structure": {"cell": {"a": 4.788, "c": 8.993}, "sites": [["Sr", "1a", 0, 0, 0], ["Cu", "1b", 0, 0, 0.5], ["In", "2h", 0.5, 0.5, 0.1528], ["In", "4i", 0, 0.5, 0.3374]], "relaxed_in": "r²SCAN", "starting_structure": "a calculated one from the Open Quantum Materials Database"}, "ground_state": {"method": "r²SCAN", "program": "our DFT code", "energy_above_hull_meV_per_atom": 21, "magnetic_order": "none"}, "notes_on_the_results": {"notes": ["Within 1.5 eV of the Fermi level the density of states, per eV and atom and averaged over about 0.1 eV, is highest (0.54) at +1.00 eV. Within 1.5 eV of the Fermi level it is lowest (0.23) at +0.05 eV."]}, "run_times": {"this_property": ["Our DFT code, r²SCAN single point with density of states, 2 runs (8 atoms, 256 k-points, 1,568-point k-mesh for the density of states): 16 to 17 s each on 16 vCPUs (AMD EPYC).", "Of these, the runs added for the analysis of the shells (methods run: r²SCAN) used 4.3 vCPU-minutes.", "Of these, the runs added for the analysis of the Fermi level (methods run: r²SCAN) used 4.5 vCPU-minutes.", "A calculation may also rest on runs that weren't added for it."]}}